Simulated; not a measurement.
{"title": "H₂O forming from OH and a neighbouring OH, on bare amorphous HfO₂ (after 2 HF)", "sort": "an anion's removal by a neighbour's proton", "process": "chemical etching, by neutral molecules or atoms in a vacuum, with no ions, light or solvent", "equation": "*OH + *OH → *O + H₂O(g)", "notation": "A star marks an atom that is bound to the rest of the solid, a dot a dangling bond, and (g) one molecule or atom in the gas.", "surface": "bare amorphous HfO₂. The surface had already been through *Hf + *O + HF(g) → *Hf–F + *O–H. Then came *Hf + *O + HF(g) → *Hf–F + *O–H. Each earlier step gave the lowest such product that a search found, whatever its barrier.", "series": [{"series": "An anion takes a neighbour's proton and leaves (the earlier steps: 2 × HF)", "what_changes": "the surface and its site", "here": "bare amorphous HfO₂; OH"}], "method": {"slab": "The slab was cut from a glass that the learned potential PET-MAD-S 1.6 quenched from the melt, and that r²SCAN+rVV10 relaxed to zero stress. Its lower part is held, and carries three split water molecules. That potential placed the water, and annealed the slab, and r²SCAN+rVV10 then chose among several forms. For this record DFT relaxed all but the 49 held atoms of the slab's 97 (Hf₂₈H₈O₅₉F₂), in a periodic cell of 11.05 by 10.82 Å at 92° (1.19 nm²) that is 25 Å high.", "dft": "Plane-wave PAW DFT, with a cutoff of 570 eV (around which the plane waves fade out), the Γ point alone, Gaussian smearing of 0.01 eV and a dipole correction. Each gas is one molecule in a box, at the same cutoff. Structures were converged on r²SCAN+rVV10's own forces, to 0.03 eV/Å unless a doubt says otherwise, by our optimiser, in which a learned potential only chooses the next point. Each energy is then a single point with a search for lower electronic states, magnetic ones included. The values in HSE06-D3(BJ), rev-vdW-DF2, RPBE and ωB97M-V are such single points on r²SCAN+rVV10's structures, and not those methods' own minima or saddles. RPBE has no dispersion term, so can put a state that dispersion binds, as it does a large adsorbed molecule, far too high.", "search": "Paths were searched with the potential PET-MAD (PET-MAD-S 1.6, learned from r²SCAN without spin), with D3(BJ) added. From 2 choices of reacting atoms it relaxed 95 poses with the bonds half made, tried to climb from 2 of them to saddles, and drove the bonds from 10 other starts, and found 7 paths, repeats included. 3 of the lowest paths were then tried in DFT. The record gives the lowest, preferring those without side reactions. Each saddle has a negative curvature in DFT, and was followed down on both sides. A lower path, or another reaction altogether, may exist. Beside those counts, a second search from 23 new starts, with another learned potential, offered DFT two further paths. DFT also relaxed another form of the surface before the step, which another step's search on this surface had reached.", "zero_point_terms": "They are harmonic, from the vibrations of 15 atoms at and around the reacting bonds, with all the others held.", "warnings": "The optimiser's points go through the program's interface for dynamics, which can warn of a trajectory's energy whenever the search jumps to an unrelated structure. A real change of electronic state at a given structure shows against its single point, and is then listed as a doubt."}, "known_errors": ["This sort of step hasn't been checked against measurements. Where 17 saddles from the same search were set against experiments, mostly for small molecules on silicon and metals, r²SCAN+rVV10's energy from the gas was off by 0.38 eV on average (70% of their mean size), and too low in 16.", "In a random 44 steps with a whole barrier, a harder search from another seed moved that by a mean 0.04 eV (3%), and lowered no highest saddle by over 0.05 eV, but in two it found only a barrier 0.3 or 0.5 eV (5 or 48%) higher. Of 11 with no barrier, it gave a saddle in one. ", "Energies are electronic ones, extrapolated to no smearing, with no zero-point, thermal or entropy terms and no spin–orbit coupling. They hold for this slab and coverage, and the slab's size wasn't varied for this case.", "A surface that earlier steps prepared may not be in its lowest form. "], "doubts": ["This is one patch of 1.2 nm² of one glass, whose sites differ from each other and from other patches'."], "reacting_bonds": {"mechanism_searched": "A proton moves from OH to OH, which leaves as H₂O.", "site_and_mechanism": "directly", "bonds_to_form": ["O72–H97"], "bonds_to_break": ["O66–H97"], "bonds_free_to_break_or_stay": ["O72–Hf55", "O72–Hf74"]}, "outcome": "One saddle was found on the path. The step's largest rise is from the surface before the step to the products apart.", "values": [{"quantity": "barrier", "definition": "The energy of the saddle less that of the surface before the step.", "eV": {"r²SCAN+rVV10": 1.58, "HSE06-D3(BJ)": 1.67, "rev-vdW-DF2": 1.51, "RPBE": 1.58, "ωB97M-V": 1.65}, "agreement": "The slab's 4 methods with dispersion span 0.16 eV, or 10% of r²SCAN+rVV10's value.", "zero_point_term_to_add_eV": {"r²SCAN+rVV10": -0.08}}, {"quantity": "reverse barrier", "definition": "The energy of the saddle less that of the path's end.", "eV": {"r²SCAN+rVV10": 0.53, "HSE06-D3(BJ)": 0.6, "rev-vdW-DF2": 0.55, "RPBE": 0.74, "ωB97M-V": 0.6}, "agreement": "The slab's 4 methods with dispersion span 0.07 eV, or 13% of r²SCAN+rVV10's value.", "zero_point_term_to_add_eV": {"r²SCAN+rVV10": -0.07}}, {"quantity": "largest rise", "definition": "Each method's own largest rise from one state to a later one, between the reactants and the products, among the states that it calculated. In r²SCAN+rVV10 it's from the surface before the step to the products apart.", "eV": {"r²SCAN+rVV10": 2.17, "HSE06-D3(BJ)": 2.09, "rev-vdW-DF2": 1.94, "RPBE": 1.58, "ωB97M-V": 2.15}, "agreement": "The slab's 4 methods with dispersion span 0.23 eV, or 11% of r²SCAN+rVV10's value.", "zero_point_term_to_add_eV": {"r²SCAN+rVV10": -0.12}}, {"quantity": "reaction energy"}, {"quantity": "reaction energy to the lowest product found"}, {"quantity": "reaction energy before anything leaves"}, {"quantity": "desorption energy of what leaves", "definition": "The energy of the products apart less that of the path's end. It includes the surface's relaxation afterwards, and no barrier to it was searched for.", "eV": {"r²SCAN+rVV10": 1.12, "HSE06-D3(BJ)": 1.02, "rev-vdW-DF2": 0.98, "RPBE": 0.53, "ωB97M-V": 1.1}, "agreement": "The slab's 4 methods with dispersion agree on the sign, and span 0.14 eV, or 13% of r²SCAN+rVV10's value. RPBE, without dispersion, has the same sign as r²SCAN+rVV10.", "zero_point_term_to_add_eV": {"r²SCAN+rVV10": -0.11}}, {"quantity": "reaction energy, from a lower form of the surface"}], "rate_constants": {"about": "log₁₀ of rates in s⁻¹ over one saddle at one site, by harmonic transition-state theory. Each takes its method's energies, and r²SCAN+rVV10's quantum vibrations of the atoms that the zero-point terms cover, with those under 50 cm⁻¹ raised to that. The spread is that of the methods with dispersion. It isn't the whole error, since tunnelling, other paths, anharmonic motion and the other atoms' entropy are left out. None is given where a barrier is too low for the theory, or from a molecule that the method binds by under 3kT. They haven't been checked against measurements, and aren't rates of growth or etching.", "tables": [{"of": "From the surface before the step over the saddle. The products lie above this saddle, so the whole step can be far slower.", "rates": [{"celsius": 25, "log10_per_second": {"r²SCAN+rVV10": -12.5, "HSE06-D3(BJ)": -14.0, "rev-vdW-DF2": -11.4, "RPBE": -12.5, "ωB97M-V": -13.8}, "spread_in_decades": 2.6}, {"celsius": 250, "log10_per_second": {"r²SCAN+rVV10": -1.4, "HSE06-D3(BJ)": -2.3, "rev-vdW-DF2": -0.8, "RPBE": -1.4, "ωB97M-V": -2.1}, "spread_in_decades": 1.5}, {"celsius": 600, "log10_per_second": {"r²SCAN+rVV10": 4.5, "HSE06-D3(BJ)": 4.0, "rev-vdW-DF2": 4.9, "RPBE": 4.5, "ωB97M-V": 4.1}, "spread_in_decades": 0.9}]}, {"of": "Backwards from the path's end over the saddle.", "rates": [{"celsius": 25, "log10_per_second": {"r²SCAN+rVV10": 4.8, "HSE06-D3(BJ)": 3.8, "rev-vdW-DF2": 4.5, "RPBE": 1.4, "ωB97M-V": 3.6}, "spread_in_decades": 1.2}, {"celsius": 250, "log10_per_second": {"r²SCAN+rVV10": 8.3, "HSE06-D3(BJ)": 7.7, "rev-vdW-DF2": 8.1, "RPBE": 6.3, "ωB97M-V": 7.6}, "spread_in_decades": 0.7}, {"celsius": 600, "log10_per_second": {"r²SCAN+rVV10": 10.1, "HSE06-D3(BJ)": 9.8, "rev-vdW-DF2": 10.0, "RPBE": 8.9, "ωB97M-V": 9.7}, "spread_in_decades": 0.4}]}]}, "states": {"about": "All of these are r²SCAN+rVV10's, unless a key names another method. An atom's number is its place in the cell, and a bonded neighbour is any atom within about 1.3 times the sum of the covalent radii, which at a saddle can be a mere contact. Energies count from the surface before the step, with any arriving gas far away. An imaginary wavenumber is from DFT's curvature along a direction that the optimiser's model gave, so its size is a lower limit. Stiff vibrations are the harmonic ones above 1300 cm⁻¹, of the atoms around the reacting bonds alone. A slab's gap and edges are those of the whole thin slab at its k-points, surface states and underside included, so they aren't the material's own. Where a molecule has no bound empty level, its LUMO is a state of its box. The dipole is the whole cell's, and is positive where its positive end is on top.", "in_order": [{"state": "the surface before the step", "is": "a minimum", "energy_eV": 0.0, "lengths_Å": {"O72–H97": 2.78, "O66–H97": 0.99, "O72–Hf55": 2.12, "O72–Hf74": 2.2}, "stiff_vibrations_per_cm": [3231, 3628], "bonded_neighbours_Å": {"Hf55": "O81 1.95, O70 1.98, O72 2.12, O51 2.14, O44 2.19, O66 2.32", "O66": "H97 0.99, Hf52 2.19, Hf55 2.32, Hf74 2.50", "O72": "H95 0.97, Hf55 2.12, Hf74 2.20", "Hf74": "O77 1.91, O82 1.93, O58 1.98, O72 2.20, O66 2.50, Hf79 3.80", "H97": "O66 0.99"}, "bader_charges_e": {"Hf55": 2.69, "O66": -1.37, "O72": -1.31, "Hf74": 2.61, "H97": 0.64}, "gap_eV": {"r²SCAN+rVV10": 4.28, "HSE06-D3(BJ)": 5.37}, "band_edges_from_the_vacuum_eV": {"r²SCAN+rVV10": {"highest_filled": -7.16, "lowest_empty": -2.88}, "HSE06-D3(BJ)": {"highest_filled": -7.88, "lowest_empty": -2.52}}, "dipole_e_Å": -0.46}, {"state": "the path's start", "is": "a minimum", "energy_eV": 0.0, "lengths_Å": {"O72–H97": 2.79, "O66–H97": 0.99, "O72–Hf55": 2.12, "O72–Hf74": 2.2}}, {"state": "the saddle", "is": "a saddle", "lengths_Å": {"O72–H97": 1.07, "O66–H97": 1.46, "O72–Hf55": 2.34, "O72–Hf74": 2.46}, "angles_deg": {"O66–H97–O72": 130, "Hf55–O72–H97": 81, "Hf74–O72–H97": 79}, "imaginary_wavenumber_per_cm": 400, "stiff_vibrations_per_cm": [2253, 3807], "bonded_neighbours_Å": {"Hf55": "O81 1.95, O70 1.97, O44 2.07, O51 2.13, O66 2.29, O72 2.34", "O66": "Hf52 2.04, Hf55 2.29, Hf74 2.54", "O72": "H95 0.96, H97 1.07, Hf55 2.34, Hf74 2.46", "Hf74": "O77 1.92, O82 1.92, O58 1.95, O72 2.46, O66 2.54, O51 2.70, F94 2.38", "H97": "O72 1.07"}, "bader_charges_e": {"Hf55": 2.67, "O66": -1.37, "O72": -1.28, "Hf74": 2.61, "H97": 0.65}, "gap_eV": {"r²SCAN+rVV10": 4.27, "HSE06-D3(BJ)": 5.34}, "dipole_e_Å": -0.04, "other_bonds_since_the_reactants": "Hf74–F94 formed"}, {"state": "the path's end", "is": "a minimum", "lengths_Å": {"O72–H97": 1.0, "O66–H97": 2.9, "O72–Hf55": 3.79, "O72–Hf74": 2.32}, "stiff_vibrations_per_cm": [1661, 3023, 3851], "bonded_neighbours_Å": {"Hf55": "O70 1.99, O81 2.00, O44 2.13, O51 2.14, O66 2.18, F94 2.10", "O66": "Hf52 2.08, Hf55 2.18, Hf74 2.29", "O72": "H95 0.96, H97 1.00, Hf74 2.32", "Hf74": "O77 1.91, O82 1.96, O58 2.02, O66 2.29, O72 2.32, F94 2.26", "H97": "O72 1.00"}, "bader_charges_e": {"Hf55": 2.71, "O66": -1.37, "O72": -1.24, "Hf74": 2.67, "H97": 0.67}, "gap_eV": {"r²SCAN+rVV10": 4.29, "HSE06-D3(BJ)": 5.35}, "dipole_e_Å": 0.02, "other_bonds_since_the_reactants": "Hf55–F94 and Hf74–F94 formed, and Hf79–F94 parted"}, {"state": "the surface after the step", "is": "a minimum", "bonded_neighbours_Å": {"Hf55": "O70 1.98, O81 1.99, O44 2.12, O51 2.15, O66 2.22, F94 2.11", "O66": "Hf52 2.04, Hf55 2.22, Hf74 2.27", "Hf74": "O77 1.89, O82 1.97, O58 1.97, O66 2.27, F94 2.17"}, "bader_charges_e": {"Hf55": 2.71, "O66": -1.37, "Hf74": 2.64}, "gap_eV": {"r²SCAN+rVV10": 4.26, "HSE06-D3(BJ)": 5.32}, "band_edges_from_the_vacuum_eV": {"r²SCAN+rVV10": {"highest_filled": -7.14, "lowest_empty": -2.88}, "HSE06-D3(BJ)": {"highest_filled": -7.84, "lowest_empty": -2.52}}, "dipole_e_Å": -0.4, "other_bonds_since_the_reactants": "Hf55–F94 and Hf74–F94 formed, and Hf79–F94 parted"}, {"state": "the leaving gas", "is": "a molecule of H₂O", "lengths_Å": {"O72–H97": 0.96}, "stiff_vibrations_per_cm": [1642, 3810, 3914], "bonded_neighbours_Å": {"O72": "H95 0.96, H97 0.96", "H97": "O72 0.96"}, "bader_charges_e": {"O72": -1.14, "H97": 0.57}, "homo_lumo_gap_eV": {"r²SCAN+rVV10": 7.22, "HSE06-D3(BJ)": 7.97}}]}, "structures": {"about": "Positions in Å of the reacting groups and the atoms that hold them, with the vacuum along +z. The minima and saddles are r²SCAN+rVV10's. The slab is periodic in its plane, so two bonded atoms may be printed a cell apart.", "the path's start": "O44 5.74 4.36 13.74; O51 3.80 3.03 14.77; Hf52 7.50 3.14 13.57; Hf55 5.07 4.39 15.83; O58 4.37 0.41 14.47; O66 6.48 2.59 15.43; O70 6.39 5.75 16.42; O72 4.76 2.95 17.35; Hf74 4.76 1.00 16.31; O77 6.30 -0.10 16.51; O81 3.58 5.63 15.74; O82 3.30 -0.22 16.64; F94 2.18 2.94 17.11; H95 3.90 3.07 17.79; H97 7.19 2.41 16.11", "the saddle": "O44 5.73 4.49 13.67; O51 3.85 3.03 14.65; Hf52 7.48 3.11 13.62; Hf55 5.14 4.41 15.65; O58 4.32 0.37 14.45; O66 6.38 2.53 15.24; O70 6.35 5.79 16.37; O72 5.68 2.93 17.39; Hf74 4.62 1.01 16.27; O77 6.21 -0.02 16.52; O81 3.56 5.54 15.66; O82 3.28 -0.32 16.61; F94 2.99 2.62 16.90; H95 6.01 3.08 18.28; H97 6.45 2.67 16.69", "the path's end": "O44 5.70 4.43 13.68; O51 3.75 3.01 14.56; Hf52 7.41 3.05 13.69; Hf55 5.06 4.25 15.70; O58 4.39 0.37 14.49; O66 6.26 2.46 15.32; O70 6.26 5.70 16.35; O72 6.19 1.62 18.19; Hf74 4.93 0.92 16.36; O77 6.31 -0.41 16.38; O81 3.43 5.40 15.60; O82 3.34 -0.19 16.67; F94 4.18 2.93 17.07; H95 6.09 1.20 19.05; H97 7.12 1.41 17.88"}, "run_times": ["search for the lowest product with the learned potential PET-MAD and D3(BJ), 2 runs (95 to 97 atoms): 249 to 359 s each on 16 vCPUs (AMD EPYC).", "r²SCAN+rVV10 relaxation, with the learned potential PET-MAD choosing the steps, 10 runs (93 to 97 atoms): 40 to 144 s each on 16 vCPUs (AMD EPYC, AMD EPYC 9755, Intel Xeon, Intel Xeon 6975P-C).", "r²SCAN+rVV10 single point, with a search for lower electronic states, 14 runs (93 to 97 atoms): 83 to 206 s each on 16 vCPUs (AMD EPYC, AMD EPYC 9755, Intel Xeon, Intel Xeon 6975P-C).", "r²SCAN+rVV10 relaxation of a molecule in the DFT code, with the learned potential PET-MAD choosing the steps, 2 runs (2 to 3 atoms): 11 to 49 s each on 8 vCPUs (AMD EPYC, Intel Xeon).", "r²SCAN+rVV10 single point of a molecule in the DFT code, with a search for lower electronic states, 2 runs (2 to 3 atoms): 17 to 50 s each on 8 vCPUs (AMD EPYC, Intel Xeon).", "relaxations with the learned potential PET-MAD and D3(BJ) (97 atoms): 193 s on 8 vCPUs (AMD EPYC).", "search for the step's paths with the learned potential PET-MAD and D3(BJ) (97 atoms): 1,325 s on 16 vCPUs (Intel Xeon).", "starts for a second search with the learned potential PET-MAD and D3(BJ) (97 atoms): 333 s on 8 vCPUs (AMD EPYC).", "searches for saddles and their ends with a learned potential, and not DFT (97 atoms): 95 s on one shared H100.", "single points on a second search's paths with the learned potential PET-MAD and D3(BJ) (97 atoms): 125 s on 4 vCPUs (AMD EPYC).", "r²SCAN+rVV10 search for saddles and their ends in the DFT code, with the learned potential PET-MAD choosing the steps (97 atoms): 1,235 s on 16 vCPUs (AMD EPYC 9755).", "rev-vdW-DF2 single point, with a search for lower electronic states, 3 runs (94 to 97 atoms): 83 to 149 s each on 16 vCPUs (AMD EPYC 9755, Intel Xeon, Intel Xeon 6975P-C).", "RPBE single point, with a search for lower electronic states, 3 runs (94 to 97 atoms): 44 to 104 s each on 16 vCPUs (AMD EPYC 9755, Intel Xeon, Intel Xeon 6975P-C).", "HSE06-D3(BJ) single point, with a search for lower electronic states, 2 runs (94 to 97 atoms): 18 to 26 s each on one H100.", "ωB97M-V single point, with a search for lower electronic states, 2 runs (94 to 97 atoms): 44 to 55 s each on one H100.", "rev-vdW-DF2 single point of a molecule in the DFT code, with a search for lower electronic states (3 atoms): 28 s on 8 vCPUs (Intel Xeon).", "RPBE single point of a molecule in the DFT code, with a search for lower electronic states (3 atoms): 20 s on 8 vCPUs (Intel Xeon).", "HSE06-D3(BJ) single point of a molecule in the DFT code, with a search for lower electronic states (3 atoms): 25 s on 8 vCPUs (Intel Xeon).", "ωB97M-V single point of a molecule in the DFT code, with a search for lower electronic states (3 atoms): 111 s on 8 vCPUs (Intel Xeon).", "HSE06-D3(BJ) single point, with a search for lower electronic states (97 atoms): 358 s on 16 vCPUs (AMD EPYC).", "ωB97M-V single point, with a search for lower electronic states (97 atoms): 1,296 s on 16 vCPUs (AMD EPYC).", "rev-vdW-DF2 single points on 3 structures in the DFT code, with a search for lower electronic states (97 atoms): 247 s on 16 vCPUs (Intel Xeon 6975P-C).", "RPBE single points on 3 structures in the DFT code, with a search for lower electronic states (97 atoms): 180 s on 16 vCPUs (Intel Xeon).", "HSE06-D3(BJ) single points on 3 structures in the DFT code, with a search for lower electronic states (97 atoms): 1,139 s on 16 vCPUs (AMD EPYC).", "ωB97M-V single points on 3 structures in the DFT code, with a search for lower electronic states (97 atoms): 4,091 s on 16 vCPUs (AMD EPYC).", "r²SCAN+rVV10 force constants by finite differences in the DFT code, 4 runs (94 to 97 atoms): 686 to 1,739 s each on 16 vCPUs (AMD EPYC, Intel Xeon).", "r²SCAN+rVV10 force constants by finite differences in the DFT code (3 atoms): 82 s on 8 vCPUs (Intel Xeon)."]}